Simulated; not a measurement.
{"formula": "TiZn4", "space_group": "Imma", "property": "relaxed structure and formation energy", "method": {"name": "r²SCAN", "program": "dft", "known_error": "On alloys and other crystals with few anions or none in our tests, it missed measured formation enthalpies by 0.05 eV per atom and volumes by 1.5% on average. Its competing phases and elements may have used any of our builds. Put on one zero, their energies agreed within 0.13 meV per atom in nine of ten, but about one magnetic run in fifty ended in another state."}, "notes": ["A learned potential took the relaxation's first steps, and DFT finished it. No distortion of lower symmetry was looked for, except any that an order of spins or orbitals brings, so the crystal may be unstable against one.", "The hull is built from a list of measured and predicted phases of these elements, in the same method. Most of those were relaxed by a learned potential and then loosely by DFT, which in a few left the potential's cell as it was.", "In our tests the cohesive energies of 22 transition metals missed by 0.4 eV per atom on average, and a compound carries its elements' errors in proportion.", "The states at the Fermi level are averaged over about 0.1 eV.", "A label such as Zn1 counts that element's sites, in the structure's order.", "The formation energy is relative to ω-Ti (lower in r²SCAN than its usual form) and hcp Zn.", "Our list of phases has no other structure of this formula, so none was compared."], "structure": {"cell": {"a": 4.122, "b": 5.55, "c": 12.741}, "sites": [["Ti", "4e", 0, 0.25, 0.3932], ["Zn", "4a", 0, 0, 0], ["Zn", "4e", 0, 0.25, 0.61], ["Zn", "8h", 0, 0.0062, 0.1986]], "relaxed_in": "r²SCAN", "before_relaxation": {"source": "a calculated one from the Alexandria database", "space_group": "Imma", "cell": {"a": 4.164, "b": 5.615, "c": 12.929}, "sites": [["Ti", "4e", 0, 0.25, 0.3932], ["Zn", "4a", 0, 0, 0], ["Zn", "4e", 0, 0.25, 0.6089], ["Zn", "8h", 0, 0.0065, 0.1981]]}}, "values": {"formation_energy_eV_per_atom": -0.165, "energy_above_hull_meV_per_atom": 21, "cohesive_energy_eV_per_atom": 2.28, "band_gap_eV": 0.0, "states_at_fermi_level_per_eV_per_atom": 0.53, "unenhanced_sommerfeld_coefficient_mJ_per_K2_per_mol_of_atoms": 1.25, "density_g_per_cm3": 7.05, "volume_Å3_per_atom": 14.57, "magnetic_order": "none", "dimensions_of_bonding": 3, "is_polar": false, "nearest_neighbours_Å": {"Zn–Zn": 2.44, "Ti–Zn": 2.73}, "neighbours": {"Ti": "13 Zn at 2.73 to 2.83 Å", "Zn1": "8 Zn (2 at 2.53, 2 at 2.78 and 4 at 2.85 Å) and 4 Ti at 2.83 Å [cuboctahedron]", "Zn2": "10 Zn (4 at 2.75, 2 at 2.82 and 4 at 2.85 Å) and 3 Ti (1 at 2.76 and 2 at 2.78 Å)", "Zn3": "8 Zn at 2.44 to 2.84 Å and 3 Ti (2 at 2.73 and 1 at 2.82 Å)"}, "shortest_distances_of_other_pairs_Å": {"Ti–Ti": 3.89}, "lowest_mixture_of_other_formulas": [{"formula": "Ti5Zn39", "space_group": "C2/m", "share_of_atoms": 0.607, "formation_energy_eV_per_atom": -0.119, "structure_is_by_analogy": true}, {"formula": "TiZn2", "space_group": "P6_3/mmc", "share_of_atoms": 0.393, "formation_energy_eV_per_atom": -0.29, "structure_is_from": "the Materials Project"}], "energy_above_that_mixture_meV_per_atom": 21}, "notes_on_the_results": {"notes": ["The relaxed crystal is itself among the listed phases, one from Alexandria.", "No lower state came from starting with parallel or opposed spins."]}, "run_times": {"relaxation_and_ground_state": ["The learned potential PET-MAD, first guess at the structure, which DFT may not use (10 atoms): 12 s on 4 vCPUs (AMD EPYC).", "r²SCAN single point, 8 runs (10 atoms): from 9 s (64 k-points, spin-polarised) to 24 s (240 k-points, spin-polarised, light settings) on 4 vCPUs (AMD EPYC), summing to 1.8 min.", "r²SCAN single point, 4 runs (20 atoms, spin-polarised, light settings): from 10 s to 14 s (both of those: 120 k-points) on 16 vCPUs (AMD EPYC), summing to 48 s.", "r²SCAN relaxation (10 atoms, 243 k-points, 5 steps): 7 s on 16 vCPUs (AMD EPYC).", "r²SCAN single point with band energies (10 atoms, 320 k-points, bands at 249 k-points): 11 s on 16 vCPUs (AMD EPYC).", "Together these used 26 vCPU-minutes."]}}